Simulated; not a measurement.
{"series": "A vacancy of O, in a stack of amorphous Al₂O₃ between W(110) electrodes, by its depth", "what_changes": "its depth", "about": "These values are gathered from the members' own records, and the series may have further members that aren't given here. A pair of members is compared in the methods that have both. The methods disagree on it if two put it in opposite orders, each by more than any stated margin, and it's otherwise too close to tell if one is within that margin. Signs are counted likewise. A percentage is null where the mean size is within the margin. Agreement between methods doesn't show that they're right.", "quantities": [{"quantity": "the formation energy at the electrode's Fermi level, with atoms from their elements, in eV", "methods_and_checks": ["Plane-wave PAW DFT, with waves that fade out about a cutoff of 510 eV and end at 561, a shifted 2×2×1 k-mesh and 0.2 eV of Gaussian smearing, extrapolated to none. The meta-GGA r²SCAN relaxed all the atoms, and so did the screened hybrid HSE06 for a defect that was put over 3.5 Å into the oxide. The other values, with the meta-GGA LAK's and the GGA PBEsol's, are single points on r²SCAN's structures. Each functional's last run had a search for lower electronic states, and a free spin unless a note says otherwise. A hybrid gives the oxide the widest gap of these, and is the least suited to the metal. Against 10 measured barriers for electrons, in stacks with stoichiometric interfaces, HSE06 was 1.34 eV off on average (42% of their size), mostly too low. That failed our check, as it did no better between like cases than predicting no change. Against 8 measured barriers for electrons, in stacks with oxidised interfaces, HSE06 was 0.80 eV off on average (25% of their size), mostly too low. That failed our check, as it did no better between like cases than predicting no change. A defect's shift of the barrier had the measured sign in 9 of 9 cases in HSE06, as a median over sites, though 7 of those medians were under 0.1 eV. No formation energy or size of a shift was checked. The members also differ in their sites' own bonding. The cell is neutral, so any charge on the defect comes from the electrodes, whose Fermi level sets it. Every value is for this cell's 8.8 × 10¹³ defects per cm², with no correction to a lone defect. Inside the oxide that density favours smaller charges, lowers a positive defect's levels and raises a negative one's. No value has vibrations or temperature. "], "members": [{"member": "1.4 Å from the electrode's outer plane at interface 1, where O99 had three W and one Al", "note": "The barrier's shift is this form's, and not the defect's in general. In r²SCAN another form, in which no atom has left its site, is 0.09 eV higher, and at this cell's density shifts it by −0.10 eV instead of −0.34.", "HSE06": 4.18, "LAK": 4.48, "r²SCAN": 4.5, "PBEsol": 4.46}, {"member": "3.7 Å from the electrode's outer plane at interface 1, in the amorphous Al₂O₃, where O128 had three Al", "HSE06": 6.23, "LAK": 6.56, "r²SCAN": 6.59}, {"member": "5.8 Å from the electrode's outer plane at interface 1, in the amorphous Al₂O₃, where O121 had four Al", "note": "In HSE06 charge 0 is only 0.06 eV higher. In LAK charge 0 is only 0.09 eV higher. In r²SCAN charge 0 is only 0.06 eV higher.", "HSE06": 6.5, "LAK": 6.65, "r²SCAN": 6.8}, {"member": "7.2 Å from the electrode's outer plane at interface 1, in the amorphous Al₂O₃, where O222 had three Al", "note": "Its charge state is 0 in HSE06, LAK and r²SCAN.", "HSE06": 6.33, "LAK": 6.76, "r²SCAN": 6.64}, {"member": "8.4 Å from the electrode's outer plane at interface 2, in the amorphous Al₂O₃, where O189 had three Al", "note": "Its charge state is +2 in HSE06 and LAK and 0 in r²SCAN. In HSE06 the bonding also changed over 5 Å from the defect (Al90–O181, O155–Al215, O134–Al142 and Al137–O223), which is particular to this model, and the bands' shifts include that dipole. In LAK charge 0 is as low, within 0.01 eV. In r²SCAN charge +2 is only 0.05 eV higher, and may well be the lower for a lone defect. By a continuum model that is good to about a factor of two, with a charge of +2 its periodic copies raise the formation energy by roughly 0.4 eV, against a lone defect's between the same electrodes.", "HSE06": 6.34, "LAK": 6.72, "r²SCAN": 6.75}, {"member": "1.3 Å from the electrode's outer plane at interface 2, where O233 had three W and one Al", "HSE06": 4.23, "LAK": 4.38, "r²SCAN": 4.41, "PBEsol": 4.2}], "agreement": {"margin": 0.05, "all methods": {"on_each_member's_sign": {"agree": 6, "disagree": 0}, "on_each_pair's_order": {"agree": 10, "disagree": 2, "too_close_to_tell": 3}}, "LAK against HSE06": {"on_each_member's_sign": {"agree": 6, "disagree": 0}, "on_each_pair's_order": {"agree": 11, "disagree": 2, "too_close_to_tell": 2}, "mean_difference": 0.29, "mean_absolute_difference_as_percent_of_the_mean_size": 5.1, "mean_absolute_difference_in_changes_between_members_as_percent_of_their_mean_size": 11.8}, "r²SCAN against HSE06": {"on_each_member's_sign": {"agree": 6, "disagree": 0}, "on_each_pair's_order": {"agree": 11, "disagree": 0, "too_close_to_tell": 4}, "mean_difference": 0.313, "mean_absolute_difference_as_percent_of_the_mean_size": 5.6, "mean_absolute_difference_in_changes_between_members_as_percent_of_their_mean_size": 7.4}, "PBEsol against HSE06": {"on_each_member's_sign": {"agree": 2, "disagree": 0}, "on_each_pair's_order": {"agree": 0, "disagree": 0, "too_close_to_tell": 1}, "mean_difference": 0.125, "mean_absolute_difference_as_percent_of_the_mean_size": 3.7, "mean_absolute_difference_in_changes_between_members_as_percent_of_their_mean_size": 620.0}}}, {"quantity": "the shift of the electron barrier at the nearer interface, in eV", "methods_and_checks": ["Plane-wave PAW DFT, with waves that fade out about a cutoff of 510 eV and end at 561, a shifted 2×2×1 k-mesh and 0.2 eV of Gaussian smearing, extrapolated to none. The meta-GGA r²SCAN relaxed all the atoms, and so did the screened hybrid HSE06 for a defect that was put over 3.5 Å into the oxide. The other values, with the meta-GGA LAK's and the GGA PBEsol's, are single points on r²SCAN's structures. Each functional's last run had a search for lower electronic states, and a free spin unless a note says otherwise. A hybrid gives the oxide the widest gap of these, and is the least suited to the metal. Against 10 measured barriers for electrons, in stacks with stoichiometric interfaces, HSE06 was 1.34 eV off on average (42% of their size), mostly too low. That failed our check, as it did no better between like cases than predicting no change. Against 8 measured barriers for electrons, in stacks with oxidised interfaces, HSE06 was 0.80 eV off on average (25% of their size), mostly too low. That failed our check, as it did no better between like cases than predicting no change. A defect's shift of the barrier had the measured sign in 9 of 9 cases in HSE06, as a median over sites, though 7 of those medians were under 0.1 eV. No formation energy or size of a shift was checked. The members also differ in their sites' own bonding. The cell is neutral, so any charge on the defect comes from the electrodes, whose Fermi level sets it. Every value is for this cell's 8.8 × 10¹³ defects per cm², with no correction to a lone defect. Inside the oxide that density favours smaller charges, lowers a positive defect's levels and raises a negative one's. No value has vibrations or temperature. "], "members": [{"member": "1.4 Å from the electrode's outer plane at interface 1, where O99 had three W and one Al", "note": "The barrier's shift is this form's, and not the defect's in general. In r²SCAN another form, in which no atom has left its site, is 0.09 eV higher, and at this cell's density shifts it by −0.10 eV instead of −0.34.", "HSE06": -0.35, "LAK": -0.36, "r²SCAN": -0.34, "PBEsol": -0.3}, {"member": "3.7 Å from the electrode's outer plane at interface 1, in the amorphous Al₂O₃, where O128 had three Al", "HSE06": 0.21, "LAK": 0.18, "r²SCAN": 0.17}, {"member": "1.3 Å from the electrode's outer plane at interface 2, where O233 had three W and one Al", "HSE06": -0.06, "LAK": -0.05, "r²SCAN": -0.06, "PBEsol": -0.04}], "agreement": {"margin": 0.02, "all methods": {"on_each_member's_sign": {"agree": 3, "disagree": 0}, "on_each_pair's_order": {"agree": 3, "disagree": 0}}, "LAK against HSE06": {"on_each_member's_sign": {"agree": 3, "disagree": 0}, "on_each_pair's_order": {"agree": 3, "disagree": 0}, "mean_difference": -0.01, "mean_absolute_difference_as_percent_of_the_mean_size": 8.1, "mean_absolute_difference_in_changes_between_members_as_percent_of_their_mean_size": 7.1}, "r²SCAN against HSE06": {"on_each_member's_sign": {"agree": 3, "disagree": 0}, "on_each_pair's_order": {"agree": 3, "disagree": 0}, "mean_difference": -0.01, "mean_absolute_difference_as_percent_of_the_mean_size": 8.1, "mean_absolute_difference_in_changes_between_members_as_percent_of_their_mean_size": 8.9}, "PBEsol against HSE06": {"on_each_member's_sign": {"agree": 2, "disagree": 0}, "on_each_pair's_order": {"agree": 1, "disagree": 0}, "mean_difference": 0.035, "mean_absolute_difference_as_percent_of_the_mean_size": 17.1, "mean_absolute_difference_in_changes_between_members_as_percent_of_their_mean_size": 10.3}}}]}